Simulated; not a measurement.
{"formula": "SrCa2Cu2", "space_group": "P4/mbm", "property": "relaxed structure and formation energy", "method": {"name": "r²SCAN", "program": "dft", "known_error": "On alloys and other crystals with few anions or none in our tests, it missed measured formation enthalpies by 0.05 eV per atom and volumes by 1.5% on average. Its competing phases and elements may have used any of our builds. Put on one zero, their energies agreed within 0.13 meV per atom in nine of ten, but about one magnetic run in fifty ended in another state."}, "notes": ["A learned potential took the relaxation's first steps, and DFT finished it. No distortion of lower symmetry was looked for, except any that an order of spins or orbitals brings, so the crystal may be unstable against one.", "The hull is built from a list of measured and predicted phases of these elements, in the same method. Most of those were relaxed by a learned potential and then loosely by DFT, which in a few left the potential's cell as it was.", "In our tests the cohesive energies of 22 transition metals missed by 0.4 eV per atom on average, and a compound carries its elements' errors in proportion.", "The states at the Fermi level are averaged over about 0.1 eV.", "The formation energy is relative to fcc Sr (ferromagnetic in r²SCAN, unlike the real metal; the moments lower that metal by about 8 meV per Sr atom), fcc Ca and fcc Cu."], "values": {"formation_energy_eV_per_atom": -0.001, "energy_above_hull_meV_per_atom": 85, "cohesive_energy_eV_per_atom": 2.75, "band_gap_eV": 0.0, "states_at_fermi_level_per_eV_per_atom": 0.87, "unenhanced_sommerfeld_coefficient_mJ_per_K2_per_mol_of_atoms": 2.05, "density_g_per_cm3": 3.5, "volume_Å3_per_atom": 27.97, "magnetic_order": "none", "dimensions_of_bonding": 3, "is_polar": false, "nearest_neighbours_Å": {"Cu–Cu": 2.42, "Ca–Cu": 3.12, "Sr–Cu": 3.21}, "neighbours": {"Sr": "4 Cu at 3.21 Å and 8 Ca at 3.71 Å [distorted cuboctahedron]", "Ca": "6 Cu (4 at 3.12 and 2 at 3.41 Å), 1 Ca at 3.63 Å and 4 Sr at 3.71 Å", "Cu": "1 Cu at 2.42 Å, 6 Ca (4 at 3.12 and 2 at 3.41 Å) and 2 Sr at 3.21 Å"}, "lowest_mixture_of_other_formulas": [{"formula": "CaCu", "space_group": "P2_1/m", "share_of_atoms": 0.8, "formation_energy_eV_per_atom": -0.108, "structure_is_from": "the Materials Project"}, {"formula": "Sr", "share_of_atoms": 0.2}], "energy_above_that_mixture_meV_per_atom": 85}, "structure": {"cell": {"a": 7.907, "c": 4.474}, "sites": [["Sr", "2a", 0, 0, 0], ["Ca", "4h", 0.1621, 0.6621, 0.5], ["Cu", "4g", 0.3919, 0.8919, 0]], "relaxed_in": "r²SCAN", "before_relaxation": {"source": "a calculated one from the Alexandria database", "space_group": "P4/mbm", "cell": {"a": 8, "c": 4.411}, "sites": [["Sr", "2a", 0, 0, 0], ["Ca", "4h", 0.1626, 0.6626, 0.5], ["Cu", "4g", 0.3895, 0.8895, 0]]}}, "notes_on_the_results": {"notes": ["Another structure of this formula, one from Alexandria in space group Cmc2_1, lies 65 meV per atom below the crystal. That structure has a formation energy of −0.067 eV per atom and 29.7 Å³ per atom, and is listed with 10 atoms in its primitive cell. On its own mesh of k-points, that structure's gap is zero in r²SCAN.", "No lower state came from starting with parallel spins."]}, "run_times": {"relaxation_and_ground_state": ["The learned potential PET-MAD, first guess at the structure, which DFT may not use (10 atoms): 10 s on 4 vCPUs (AMD EPYC).", "r²SCAN single point, 5 runs (10 atoms): from 6 s (128 k-points, light settings) to 44 s (128 k-points, spin-polarised, light settings) on 4 vCPUs, summing to 2.2 min.", "r²SCAN relaxation (10 atoms, 160 k-points, 4 steps): 11 s on 16 vCPUs (Intel Xeon).", "r²SCAN single point with band energies (10 atoms, 160 k-points, bands at 90 k-points): 14 s on 16 vCPUs (Intel Xeon).", "Together these used 16 vCPU-minutes."]}}